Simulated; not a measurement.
{"formula": "Pd3Cu2Si", "space_group": "Cmmm", "property": "electric field gradients and quadrupole couplings", "method": {"name": "r²SCAN", "program": "our DFT code", "known_error": "In our tests on 74 crystals, 83 quadrupole couplings of various elements lay typically 10% from the measured ones, and within 25% four times in five, though small ones can be far off."}, "notes": ["The gradients are for atoms at rest. Vzz is the tensor's principal value of largest size. A coupling is the size of eQVzz/h, for the isotope's tabulated quadrupole moment Q (Stone, IAEA, INDC(NDS)-0833, 2021). A site's number counts its element's sites in the structure's order."], "caution": "Some of these results are doubtful; see the notes after them.", "structure": {"cell": {"a": 4.03, "b": 12.192, "c": 6.482}, "sites": [["Pd", "4k", 0, 0, 0.2513], ["Pd", "8n", 0, 0.3284, 0.2726], ["Cu", "2b", 0.5, 0, 0], ["Cu", "2c", 0.5, 0, 0.5], ["Cu", "4i", 0, 0.1686, 0], ["Si", "4j", 0, 0.1537, 0.5]], "relaxed_in": "r²SCAN", "starting_structure": "a calculated one from the Alexandria database"}, "values": {"sites": {"Pd1": {"Vzz_1e21_V_per_m2": -4.29, "asymmetry": 0.02, "isotope": "105Pd", "quadrupole_coupling_size_MHz": 68.4, "highest_NQR_line_MHz": 20.5}, "Pd2": {"Vzz_1e21_V_per_m2": -3.71, "asymmetry": 0.54, "isotope": "105Pd", "quadrupole_coupling_size_MHz": 59.1, "highest_NQR_line_MHz": 16.9}, "Cu1": {"Vzz_1e21_V_per_m2": 1.23, "asymmetry": 0.25, "Vzz_axis": "along b", "isotope": "63Cu", "quadrupole_coupling_size_MHz": 6.57, "highest_NQR_line_MHz": 3.32}, "Cu2": {"Vzz_1e21_V_per_m2": -2.98, "asymmetry": 0.35, "Vzz_axis": "along c", "isotope": "63Cu", "quadrupole_coupling_size_MHz": 15.8, "highest_NQR_line_MHz": 8.07}, "Cu3": {"Vzz_1e21_V_per_m2": -0.71, "asymmetry": 0.96, "Vzz_axis": "along b", "isotope": "63Cu", "quadrupole_coupling_size_MHz": 3.77, "highest_NQR_line_MHz": 2.16}, "Si": {"Vzz_1e21_V_per_m2": 1.49, "asymmetry": 0.87}}}, "ground_state": {"method": "r²SCAN", "program": "our DFT code", "energy_above_hull_meV_per_atom": 58, "magnetic_order": "none"}, "notes_on_the_results": {"notes": ["At Cu1, a coarser mesh of k-points changes the gradient by 9%.", "At Cu3, a coarser mesh of k-points changes the gradient by 15%.", "By Löwdin's projections, Cu1's d orbitals hold 9.80 electrons, and dxy + dx²−y² − (dxz + dyz)/2 − dz² is −0.02, with z along the axis of Vzz; Cu2's d orbitals hold 9.77 electrons, and dxy + dx²−y² − (dxz + dyz)/2 − dz² is −0.04, with z along the axis of Vzz; Cu3's d orbitals hold 9.80 electrons, and dxy + dx²−y² − (dxz + dyz)/2 − dz² is 0.00, with z along the axis of Vzz. These counts move charge from anions to cations, so they compare only between sites with like neighbours, and to about 0.03 electron. A positive imbalance makes Vzz more positive, but uneven p orbitals, which aren't counted, often outweigh it.", "The gradient at Pd1 and Pd2 is what is left of large parts that cancel. In our repeats of gradients over 0.3 × 10²¹ V/m² that passed our other checks, our DFT code's and VASP's sizes differed by over a quarter at 3 of 36 sites of Pd and 12 of 55 of Pt.", "At Pd1, Pd2 and Si, a coarser mesh of k-points may change the gradient by up to a quarter, or by 0.04 × 10²¹ V/m² where it is small.", "Where the asymmetry is near 1, Vzz's sign and axis say little."]}, "run_times": {"this_property": ["Our DFT code, r²SCAN single point with electric field gradients (12 atoms, 1,152 k-points): 21 s on 16 vCPUs (Intel Xeon).", "Our DFT code, r²SCAN single point with electric field gradients (12 atoms, 540 k-points): 83 s on 4 vCPUs (Intel Xeon).", "Our DFT code, r²SCAN single point (12 atoms, 540 k-points): 47 s on 4 vCPUs (Intel Xeon).", "Together these used 14 vCPU-minutes."]}}